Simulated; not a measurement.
{"formula": "PdS2", "space_group": "P-3m1", "property": "band gap", "method": {"name": "HSE06, without phonons or spin–orbit coupling", "program": "dft", "known_error": "In our tests HSE06 closed several narrow gaps, of up to 0.3 eV, and an optical one of 0.75 eV. A zero can also be false where the real crystal has a lower symmetry."}, "notes": ["The calculation keeps the crystal's symmetry, so it could miss a gap that needs orbitals or charges to order, or atoms to pair."], "caution": "The crystal's structure or ground state is in some doubt; see the notes after the results.", "values": {"band_gap_eV": 0.0}, "measured": ["Measured on PdS2 (Pbca): band gap 0.7 eV."], "structure": {"cell": {"a": 3.557, "c": 4.804}, "sites": [["Pd", "1a", 0, 0, 0], ["S", "2d", "1/3", "2/3", 0.2564]], "relaxed_in": "r²SCAN+rVV10", "starting_structure": "a calculated one from the Open Quantum Materials Database"}, "ground_state": {"method": "r²SCAN+rVV10", "program": "dft", "energy_above_hull_meV_per_atom": 93, "band_gap_eV": 0.0, "magnetic_order": "none"}, "notes_on_the_results": {"notes": ["The valence and conduction bands overlap, by at least 0.45 eV.", "The remaining notes are on the crystal's structure and ground state.", "The crystal lies 93 meV per atom above another structure of this formula, a measured one (COD 2310589) in space group Pbca."]}, "run_times": {"this_property": ["HSE06 single point with band energies (3 atoms, 288 k-points, bands at 3 k-points): 13 s on 16 vCPUs (Intel Xeon).", "HSE06 single point (3 atoms, 288 k-points): 6 s on 16 vCPUs (Intel Xeon).", "Together these used 5.1 vCPU-minutes."]}}